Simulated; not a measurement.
{"property": "hyperfine couplings of a paramagnetic defect, as ESR and ENDOR would see them", "host": "wurtzite GaN", "formula": "GaN", "defect": "Li on a site of Ga next to Sn on a site of Ga", "symbol": "Li_Ga–Sn_Ga", "charge": 0, "spin_S": "1/2", "method": "Every coupling is calculated by DFT, and not measured, in the plane-wave PAW program VASP 6.6.1 (a patched build), with the tensors as in Szász, Hornos, Marsman and Gali (Phys. Rev. B 88, 075202). Each is under its method's name: the screened hybrid HSE06; DD-PBE0, an unscreened hybrid with a share of 1/ε∞ = 0.184 of exact exchange (with ε∞ from r²SCAN in our DFT code); the meta-GGA r²SCAN; or the GGA PBEsol. With less exact exchange a trapped carrier tends to spread further. The cell has 156 sites, on r²SCAN's lattice from our DFT code, with the Γ point alone, a cutoff of 435 eV and the PAW files Ga_d_GW, Li_sv_GW, N and Sn_d_GW. The starting structure and the spin came from an earlier search over sites, shapes and spins, in r²SCAN and HSE06 in our DFT code. HSE06 relaxed it at that spin, aiming at forces under 0.05 eV/Å. Each method was then made self-consistent at that one structure and spin, from HSE06's orbitals. To show the one k-point's error, which is probably smaller in the hybrids, PBEsol was also run on a 2×2×2 Monkhorst–Pack mesh. The contact term includes VASP's perturbative term for the core's polarisation at N, which VASP finds with a GGA's potential in every method. It leaves out the frozen core's polarisation at Ga and Sn. The calculation is scalar-relativistic, with no spin–orbit coupling, and so has no g shift and no orbital term. It has no vibrations either. Nuclear spins, moments and abundances are from EasySpin's table, after Stone (IAEA INDC(NDS)-0658 and 0650).", "lab_check": "For nuclei other than transition-metal guests' own, the method passed its check against 73 measured couplings of 45 centres: HSE06's median error in a coupling's size was 7%, with 65 within 30%. DD-PBE0's was 7%, r²SCAN's 10% and PBEsol's 19%. HSE06's median error in 16 measured quadrupole couplings' sizes was 8%, and 58 of 71 centres had the point group of their source's model. Signs weren't checked, and many of the measured values were read from abstracts or from others' tables. Another 8 measured centres have no finished calculation.", "known_error": "In tests in HSE06 on a few centres, the largest coupling of the atom with the most spin changed by up to 7% in a cell twice as large (5 centres, in SiC, AlN, Si₃N₄ and HfO₂), by up to 3% with a higher cutoff and finer grids (9 centres), and by under 1% when relaxed further (10). In the first two of those tests, weaker couplings changed by up to 11% and 6%. All of those were at the Γ point. For five more centres in smaller cells of InGaZnO₄, In₂O₃ and ZnO, three of them at a mean-value point, the higher cutoff and finer grids changed none by over 4%. In narrower gaps the spin reaches further, and the errors are larger: for Se⁺ in Si, in PBEsol, 512 sites on a mesh changed the nearest Si's coupling by about 20%, and a weaker one by over a factor of two. Each PAW file was tested on a few small radicals or free ions, against all-electron X2C in PySCF in the same functional, with the coupling's operator by our own code. Each isotope below has VASP's error in a for the worst test with s-like spin, and for the worst with pure p or d spin, whose a comes from polarisation alone, where there was such a test. Those errors are percentages of the all-electron HSE06 value, and a positive one lies on the side away from zero. With p or d spin, much of r²SCAN's and PBEsol's difference from HSE06 in a is this error in the core's treatment, so b and the atoms' spins compare the functionals more fairly. The field gradients weren't tested in that way. Quadrupole couplings of B, Zn, Ga, Ge and In may be somewhat off. Searching 61 defects again, with three times the random moves, found a lower state at 7 of their 183 stable charges (4%).", "definitions": "Couplings are for H = S·A·I, with the state's whole spin S, and include the sign of the isotope's magnetic moment. The isotropic part a is the contact term. The axial part b is half of the dipolar principal value of largest size, so an axial tensor has a + 2b along its axis and a − b across it. At g = 2, 28.0 MHz splits a line by 1 mT. Vzz is the electric field gradient's principal value of largest size, and η is |Vxx − Vyy|/|Vzz|. In the methods other than HSE06, b and Vzz are from the principal values whose axes lie nearest to HSE06's. An atom's spin is the net spin, in electrons, of all the space that is nearer to it than to any other atom, so a vacancy's is shared among its neighbours. The parts by angular momentum are those within its PAW sphere, which misses much of a diffuse orbital and can take in some of a neighbour's. Places are in Å from the defect's middle. They and the axes are in the Cartesian frame of the primitive cell below. A small v is a vacancy.", "notes": ["The quadrupole coupling of Li may be somewhat too large. "], "structure_in_HSE06": {"in_words": "One Sn lies on a 4-fold site of Ga, with 4 N at 2.00 to 2.08 Å. One Li lies on a 4-fold site of Ga, with 4 N at 1.94 to 2.34 Å. Those two atoms are 3.08 Å apart.", "atoms_as_element_x_y_z_spin": ["Sn 0.08 -0.88 1.27 0.00", "Li -0.08 0.88 -1.27 0.03", "N -1.59 1.89 -1.93 0.02", "N 0.08 -0.99 -1.89 0.02", "N 0.09 1.04 0.71 0.01", "N 1.75 -1.88 0.66 0.00", "N -1.60 -1.88 0.65 0.00", "N 0.07 -0.92 3.34 0.00", "N 1.87 1.96 -1.98 0.79"]}, "spin_on_all_atoms_by_element": {"HSE06": {"Ga": -0.02, "Li": 0.03, "N": 0.99, "Sn": 0.0}, "DD-PBE0": {"Ga": -0.01, "Li": 0.02, "N": 0.99, "Sn": 0.0}, "r²SCAN": {"Ga": -0.02, "Li": 0.02, "N": 1.0, "Sn": 0.0}, "PBEsol": {"Ga": 0.0, "Li": 0.02, "N": 0.98, "Sn": 0.0}, "PBEsol on the mesh": {"Ga": 0.01, "Li": 0.02, "N": 0.97, "Sn": 0.0}}, "isotopes": {"¹¹⁹Sn": {"I": "1/2", "γ/2π_MHz/T": -15.966, "natural_abundance_percent": 8.59, "tests_on_radicals": {"with s-like spin": {"all_electron_a_in_HSE06_MHz": -4108, "VASP's_error_percent": {"HSE06": -2, "r²SCAN": -3, "PBEsol": 4}}, "with pure p spin": {"all_electron_a_in_HSE06_MHz": -1134, "VASP's_error_percent": {"HSE06": -9, "r²SCAN": -22, "PBEsol": 8}}, "VASP's_error_in_b_in_HSE06_percent": 0}}, "⁷Li": {"I": "3/2", "γ/2π_MHz/T": 16.548, "Q_barn": -0.04, "natural_abundance_percent": 92.41, "tests_on_radicals": {"with s-like spin": {"all_electron_a_in_HSE06_MHz": 385, "VASP's_error_percent": {"HSE06": -5, "r²SCAN": -7, "PBEsol": -4}}}}, "⁶⁹Ga": {"I": "3/2", "γ/2π_MHz/T": 10.248, "Q_barn": 0.171, "natural_abundance_percent": 60.108, "tests_on_radicals": {"with s-like spin": {"all_electron_a_in_HSE06_MHz": 1783, "VASP's_error_percent": {"HSE06": -1, "r²SCAN": -3, "PBEsol": 0}}, "with pure p spin": {"all_electron_a_in_HSE06_MHz": -310, "VASP's_error_percent": {"HSE06": 22, "r²SCAN": 31, "PBEsol": 5}}, "VASP's_error_in_b_in_HSE06_percent": -2}}, "¹⁴N": {"I": "1", "γ/2π_MHz/T": 3.078, "Q_barn": 0.02044, "natural_abundance_percent": 99.632, "tests_on_radicals": {"with s-like spin": {"all_electron_a_in_HSE06_MHz": 127, "VASP's_error_percent": {"HSE06": 2, "r²SCAN": 13, "PBEsol": 5}}, "with pure p spin": {"all_electron_a_in_HSE06_MHz": 26.2, "VASP's_error_percent": {"HSE06": 6, "r²SCAN": 67, "PBEsol": 22}}, "VASP's_error_in_b_in_HSE06_percent": 3}}}, "about_the_shells": "No symmetry was imposed on the runs. The approximate point group has those of the crystal's operations that keep the nearby atoms within 0.07 Å (0.2 Å in a flexible network, if its bonds match), and the main spins and their couplings within 15%, in HSE06 or on a mesh if one was run. Spins and tensors are averaged over it, since the supercell and its k-point often have less symmetry than the defect. Where they split like nuclei by more than that, the group found is too low. A shell is the nuclei of one element that lie about as far from the defect's middle and whose principal values match within about 5% of the largest, by symmetry or by chance. Its values are their mean, and its place, neighbours and axis are those of one of them. Only the defect's own atoms, those with the most spin and the most strongly coupled are given, and none that lies nearly as close to the defect's image in the next cell. The values are for one frozen structure, whose spin can be gathered on fewer atoms than ESR finds. A real centre that hops or tunnels between like distortions shows their average, and one on another of the host's sites may differ.", "approximate_point_group": "C1", "shells": [{"nucleus": "¹¹⁹Sn", "count": 1, "role": "the defect's own", "place_Å": "0.08 -0.88 1.27", "from_the_nearest_atom_with_the_most_spin_Å": 4.67, "neighbours": "4 N at 2.00 to 2.08 Å", "spin_on_each_atom": {"HSE06": 0.0, "DD-PBE0": 0.0, "r²SCAN": 0.0, "PBEsol": 0.0, "PBEsol on the mesh": 0.0}, "spin_in_its_sphere_in_HSE06": {"d": 0.001}, "isotropic_a_MHz": {"HSE06": 9.61, "DD-PBE0": 10.6, "r²SCAN": 15.5, "PBEsol": 14.5, "PBEsol on the mesh": 13.6}, "axial_b_MHz": {"HSE06": -0.8, "DD-PBE0": -0.89, "r²SCAN": -0.85, "PBEsol": -0.9, "PBEsol on the mesh": -1.12}, "principal_values_in_HSE06_MHz": [10.6, 10.2, 8.02], "axis_of_b_in_HSE06": "-0.08 0.99 -0.09"}, {"nucleus": "⁷Li", "count": 1, "role": "the defect's own", "place_Å": "-0.08 0.88 -1.27", "from_the_nearest_atom_with_the_most_spin_Å": 2.34, "neighbours": "4 N at 1.94 to 2.34 Å", "spin_on_each_atom": {"HSE06": 0.026, "DD-PBE0": 0.024, "r²SCAN": 0.021, "PBEsol": 0.019, "PBEsol on the mesh": 0.021}, "spin_in_its_sphere_in_HSE06": {"p": 0.002}, "isotropic_a_MHz": {"HSE06": -4.6, "DD-PBE0": -5.52, "PBEsol": -4.55, "PBEsol on the mesh": -4.79}, "axial_b_MHz": {"HSE06": 3.01, "DD-PBE0": 2.86, "r²SCAN": 2.63, "PBEsol": 1.88, "PBEsol on the mesh": 2.0}, "principal_values_in_HSE06_MHz": [-7.65, -7.56, 1.41], "axis_of_b_in_HSE06": "0.84 0.46 -0.30", "quadrupole_coupling_eQVzz/h_MHz": {"HSE06": -0.36, "DD-PBE0": -0.35, "r²SCAN": -0.35, "PBEsol": -0.28, "PBEsol on the mesh": -0.29}, "η_in_HSE06": 0.35}, {"nucleus": "⁶⁹Ga", "count": 1, "place_Å": "3.30 0.88 -1.24", "from_the_nearest_atom_with_the_most_spin_Å": 1.94, "neighbours": "4 N at 1.93 to 1.95 Å", "spin_on_each_atom": {"HSE06": -0.005, "DD-PBE0": -0.005, "r²SCAN": -0.006, "PBEsol": -0.001, "PBEsol on the mesh": -0.001}, "spin_in_its_sphere_in_HSE06": {"s": -0.006, "p": -0.011, "d": 0.009}, "isotropic_a_MHz": {"HSE06": -102, "DD-PBE0": -98.0, "r²SCAN": -102, "PBEsol": -73.2, "PBEsol on the mesh": -74.7}, "axial_b_MHz": {"HSE06": -0.78, "DD-PBE0": -0.99, "r²SCAN": -0.74, "PBEsol": -1.65, "PBEsol on the mesh": -1.7}, "principal_values_in_HSE06_MHz": [-104, -102, -101], "axis_of_b_in_HSE06": "0.03 0.51 0.86", "quadrupole_coupling_eQVzz/h_MHz": {"HSE06": 12.0, "DD-PBE0": 11.7, "r²SCAN": 10.8, "PBEsol": 9.55, "PBEsol on the mesh": 9.89}, "η_in_HSE06": 0.33}, {"nucleus": "⁶⁹Ga", "count": 1, "place_Å": "1.65 3.74 -1.24", "from_the_nearest_atom_with_the_most_spin_Å": 1.94, "neighbours": "4 N at 1.92 to 1.95 Å", "spin_on_each_atom": {"HSE06": -0.006, "DD-PBE0": -0.005, "r²SCAN": -0.007, "PBEsol": -0.001, "PBEsol on the mesh": -0.002}, "spin_in_its_sphere_in_HSE06": {"s": -0.006, "p": -0.011, "d": 0.009}, "isotropic_a_MHz": {"HSE06": -102, "DD-PBE0": -98.1, "r²SCAN": -103, "PBEsol": -73.6, "PBEsol on the mesh": -73.8}, "axial_b_MHz": {"HSE06": -0.76, "DD-PBE0": -0.97, "r²SCAN": -0.71, "PBEsol": -1.57, "PBEsol on the mesh": -1.56}, "principal_values_in_HSE06_MHz": [-104, -102, -101], "axis_of_b_in_HSE06": "0.47 -0.25 0.85", "quadrupole_coupling_eQVzz/h_MHz": {"HSE06": 13.7, "DD-PBE0": 13.3, "r²SCAN": 12.5, "PBEsol": 11.2, "PBEsol on the mesh": 11.2}, "η_in_HSE06": 0.36}, {"nucleus": "¹⁴N", "count": 1, "role": "the one with the most spin in HSE06", "place_Å": "1.87 1.96 -1.98", "neighbours": "3 Ga at 1.94 to 1.95 Å and 1 Li at 2.34 Å", "spin_on_each_atom": {"HSE06": 0.792, "DD-PBE0": 0.755, "r²SCAN": 0.708, "PBEsol": 0.519, "PBEsol on the mesh": 0.548}, "spin_in_its_sphere_in_HSE06": {"s": 0.02, "p": 0.52}, "isotropic_a_MHz": {"HSE06": 28.5, "DD-PBE0": 25.4, "r²SCAN": 48.7, "PBEsol": 15.4, "PBEsol on the mesh": 16.2}, "core's_part_of_a_in_HSE06_MHz": -37.1, "axial_b_MHz": {"HSE06": 36.7, "DD-PBE0": 35.2, "r²SCAN": 33.4, "PBEsol": 23.8, "PBEsol on the mesh": 25.2}, "principal_values_in_HSE06_MHz": [102, -8.23, -8.17], "axis_of_b_in_HSE06": "0.82 0.47 -0.32", "quadrupole_coupling_eQVzz/h_MHz": {"HSE06": 4.41, "DD-PBE0": 4.1, "r²SCAN": 3.64, "PBEsol": 1.95, "PBEsol on the mesh": 2.2}, "η_in_HSE06": 0.02}, {"nucleus": "⁶⁹Ga", "count": 1, "place_Å": "1.65 1.84 -3.92", "from_the_nearest_atom_with_the_most_spin_Å": 1.95, "neighbours": "4 N at 1.92 to 1.95 Å", "spin_on_each_atom": {"HSE06": -0.004, "DD-PBE0": -0.004, "r²SCAN": -0.005, "PBEsol": 0.0, "PBEsol on the mesh": 0.0}, "spin_in_its_sphere_in_HSE06": {"s": -0.005, "p": -0.011, "d": 0.01}, "isotropic_a_MHz": {"HSE06": -93.9, "DD-PBE0": -90.5, "r²SCAN": -96.1, "PBEsol": -68.8, "PBEsol on the mesh": -70.4}, "axial_b_MHz": {"HSE06": 2.58, "DD-PBE0": 2.51, "r²SCAN": 2.28, "PBEsol": 2.49, "PBEsol on the mesh": 2.5}, "principal_values_in_HSE06_MHz": [-97.8, -95.2, -88.8], "axis_of_b_in_HSE06": "0.67 0.39 0.63", "quadrupole_coupling_eQVzz/h_MHz": {"HSE06": 14.7, "DD-PBE0": 14.0, "r²SCAN": 12.6, "PBEsol": 9.49, "PBEsol on the mesh": 10.0}, "η_in_HSE06": 0.65}, {"nucleus": "⁶⁹Ga", "count": 1, "place_Å": "4.85 3.68 -1.26", "from_the_nearest_atom_with_the_most_spin_Å": 3.51, "neighbours": "4 N at 1.94 to 1.95 Å", "spin_on_each_atom": {"HSE06": -0.002, "DD-PBE0": -0.002, "r²SCAN": -0.002, "PBEsol": -0.001, "PBEsol on the mesh": -0.001}, "spin_in_its_sphere_in_HSE06": {"s": -0.001, "p": -0.001}, "isotropic_a_MHz": {"HSE06": -10.3, "DD-PBE0": -11.0, "r²SCAN": -14.0, "PBEsol": -13.9, "PBEsol on the mesh": -13.8}, "axial_b_MHz": {"HSE06": 0.47, "DD-PBE0": 0.47, "r²SCAN": 0.52, "PBEsol": 0.49, "PBEsol on the mesh": 0.49}, "principal_values_in_HSE06_MHz": [-10.9, -10.6, -9.36], "axis_of_b_in_HSE06": "0.85 0.49 0.20", "quadrupole_coupling_eQVzz/h_MHz": {"HSE06": 1.24, "DD-PBE0": 1.19, "r²SCAN": 1.2, "PBEsol": 1.06, "PBEsol on the mesh": 1.15}, "η_in_HSE06": 0.63}, {"nucleus": "¹⁴N", "count": 1, "place_Å": "3.26 4.60 -1.90", "from_the_nearest_atom_with_the_most_spin_Å": 2.99, "neighbours": "4 Ga at 1.95 Å", "spin_on_each_atom": {"HSE06": 0.046, "DD-PBE0": 0.05, "r²SCAN": 0.053, "PBEsol": 0.055, "PBEsol on the mesh": 0.054}, "spin_in_its_sphere_in_HSE06": {"s": 0.002, "p": 0.035}, "isotropic_a_MHz": {"HSE06": 4.13, "DD-PBE0": 3.7, "r²SCAN": 4.91, "PBEsol": 2.72, "PBEsol on the mesh": 3.16}, "core's_part_of_a_in_HSE06_MHz": -2.56, "axial_b_MHz": {"HSE06": 2.64, "DD-PBE0": 2.83, "r²SCAN": 3.02, "PBEsol": 2.94, "PBEsol on the mesh": 2.87}, "principal_values_in_HSE06_MHz": [9.41, 1.5, 1.49], "axis_of_b_in_HSE06": "0.60 0.80 -0.07", "quadrupole_coupling_eQVzz/h_MHz": {"HSE06": 0.18, "DD-PBE0": 0.21, "r²SCAN": 0.22, "PBEsol": 0.21, "PBEsol on the mesh": 0.2}, "η_in_HSE06": 0.45}], "agreement_between_methods": {"about": "Each is against HSE06. The overlap is 1 − Σ|s − s′|/Σ(|s| + |s′|) over all atoms, and is 1 where their spins are the same. The counts and the mean are over the shells above that have a principal value of 5 MHz or more in HSE06, and the mean is of the changes' sizes, in the principal value whose axis lies nearest to that of HSE06's largest.", "DD-PBE0": {"overlap_of_the_atoms'_spins": 0.96, "shells_with_the_same_sign_of_a": "8 of 8", "same_strongest_shell": false, "mean_change_in_the_largest_principal_value_percent": 6}, "r²SCAN": {"overlap_of_the_atoms'_spins": 0.91, "shells_with_the_same_sign_of_a": "7 of 7", "same_strongest_shell": false, "mean_change_in_the_largest_principal_value_percent": 17}, "PBEsol": {"overlap_of_the_atoms'_spins": 0.73, "shells_with_the_same_sign_of_a": "8 of 8", "same_strongest_shell": false, "mean_change_in_the_largest_principal_value_percent": 26}}, "host_crystal": {"space_group": "P6_3mc", "primitive_cell_Å": ["3.1839 0.0000 0.0000", "-1.5920 2.7574 0.0000", "0.0000 0.0000 5.1846"], "supercell_matrix": [[3, -1, 1], [-2, -3, 2], [1, -2, -2]], "nearest_image_Å": 12.6}, "run_times": ["a rough start in PBEsol or PBEsol+U, an HSE06 relaxation, and the couplings in HSE06 and then in the three other methods, and in PBEsol on a mesh, in VASP (156 atoms): 6,642 s on 32 vCPUs (AMD EPYC)."]}